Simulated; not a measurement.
{"formula": "VMoCoPt", "space_group": "Pmmm", "property": "optical response and colour of a metal", "method": {"name": "r²SCAN", "program": "dft", "known_error": "In our tests on 21 metals, its reflectance near 633 nm missed the measured one by 4 percentage points in the median, but by 19 to 28 in copper, TiN and AuAl₂, and in an earlier test by 38 in VN."}, "notes": ["The spectrum is that of independent particles, without local fields or spin–orbit coupling. The free electrons' damping isn't calculated, but taken as 0.1 eV. The transitions between bands are smeared by 0.1 eV, and their lifetimes, which would smooth peaks and dips, are left out.", "A reflectance is a flat surface's at normal incidence, and the colour is that of its mirror reflection in daylight. They and ε are means over polarisations. The film is free-standing and has that mean ε, and the sunlight is AM1.5G. The sphere is far smaller than the wavelength, and a value for a range is a mean over photon energy. The dip is the lowest clear local minimum from 390 to 750 nm, and its place is only rough.", "These are the figures of the magnetic order that is given, and can change much with that order. The plasma energy and colour can be far off if the moments are false.", "The lowest plasmon is taken as the first energy at which ε₁ rises through zero with an ε₂ under 2, or under 5 if that zero is sharp. The strongest peak of energy loss can lie far higher. Over 8 eV ε₁ often grazes zero, so the plasmon can be many eV wide, and another zero could have counted. Its energy hasn't been tested against measurement.", "The remaining notes are on the crystal's structure and ground state.", "r²SCAN puts the magnetic metals Cr, Fe and Co too low in energy beside many of their compounds, so one that has been made can seem unstable, most of all where that element is among its competing phases.", "r²SCAN can give a metal moments that are too large, or that the real one lacks, and can choose the wrong order."], "values": {"unscreened_plasma_energy_of_free_electrons_eV": 5.16, "least_unscreened_plasma_energy_over_polarisations_eV": 4.63, "polarisation_of_plasmon_and_onset": "along a", "lowest_plasmon_eV": 12.96, "interband_onset_eV": null, "reflectance_percent": {"450 nm": 63, "550 nm": 62, "633 nm": 62, "650 nm": 63}, "permittivity_at_633_nm": {"ε1": -1.3, "ε2": 33}, "dip_in_reflectance": {"wavelength_nm": 610, "reflectance_percent": 62}, "interband_ε2": {"0.5 eV": 64, "0.75 eV": 64, "1 eV": 62, "1.25 eV": 49, "1.5 eV": 42, "2 eV": 33, "3 eV": 26, "5 eV": 8.2}, "plasmonic_quality_−ε1/ε2_at_633_nm": 0.04, "colour_CIELAB": {"L*": 83, "a*": 0, "b*": 0, "C*": 0}, "sunlight_absorbed_by_an_opaque_piece_percent": 34, "daylight_through_a_10_nm_film_percent": 12, "width_of_hyperbolic_range_eV": 0.0, "absorption_of_a_small_sphere_in_water_um2_per_um3": {"400 to 700 nm": 8.6, "700 to 1350 nm": 3.1}, "mean_interband_ε2_from_800_to_2500_nm": 56}, "structure": {"cell": {"a": 3.653, "b": 3.834, "c": 3.859}, "sites": [["V", "1a", 0, 0, 0], ["Mo", "1f", 0.5, 0.5, 0], ["Co", "1g", 0, 0.5, 0.5], ["Pt", "1d", 0.5, 0, 0.5]], "relaxed_in": "r²SCAN", "starting_structure": "a calculated one from the Alexandria database"}, "ground_state": {"method": "r²SCAN", "program": "dft", "energy_above_hull_meV_per_atom": 102, "magnetic_order": "antiferromagnetic"}, "notes_on_the_results": {"notes": ["The free electrons' plasma energy is 5.16 eV (5.7 along a, 5.1 along b and 4.6 along c). The plasmon is given for light polarised along a, where the crystal conducts best. That polarisation's ε₁ first rises through zero at 1.10 eV, but with an ε₂ of 45 that is too damped to count as a plasmon. The lowest zero that is sharp, or has little loss, is the plasmon at 12.96 eV.", "For light polarised along a, the ε₂ of the transitions between bands is already over 1 at 0.3 eV, the lowest energy that is looked at, so no onset is given. A clear window, in which it stays under 1 just above the plasmon, is looked for only where the plasmon lies under 5 eV.", "At 633 nm, by axis, ε is −4.2 + 35i along a, −0.54 + 35i along b and 0.85 + 30i along c. Depending on the polarisation, it reflects 64% along a, 62% along b and 60% along c, a contrast of 5 points by the unrounded values.", "The absorption of a small sphere of it in water has no strong, clear peak between 0.5 and 5 eV, but rises to 59 μm² per μm³ by 5 eV. The sphere's plasmon needs ε₁ near −3.5 and a small ε₂.", "From 1.11 eV to 1.63 eV, ε₁ is negative for one polarisation and positive for another, and that is the widest of several such stretches. But to count as hyperbolic it has to be larger in size than ε₂ in both, and no such range is 0.05 eV wide. Within that stretch it comes nearest at 1.26 eV, where ε is 4.2 + 47i along a, −17 + 53i along b and −5.1 + 48i along c."]}, "run_times": {"this_property": ["r²SCAN single point with independent-particle optics (8 atoms, 800 k-points, 200-point k-mesh for the optics, 139 bands, k·p interpolation between the k-points, spin-polarised): 65 s on 16 vCPUs (AMD EPYC)."]}}